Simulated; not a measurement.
{"formula": "Ba3FeO4", "space_group": "R-3c", "property": "electric field gradients and quadrupole couplings", "method": {"name": "r²SCAN+U (U = 2.5 eV on Fe)", "program": "dft", "known_error": "In our tests on 74 crystals, none a known magnet or with a U, 83 quadrupole couplings lay typically 10% from the measured ones, but small ones can be far off, and in four salts with nearly degenerate d orbitals Fe's Mössbauer splittings were mostly 1.6 to 3 times too large."}, "notes": ["The gradients are for atoms at rest. Vzz is the tensor's principal value of largest size. A coupling is the size of eQVzz/h, for the isotope's tabulated quadrupole moment Q (Stone, IAEA, INDC(NDS)-0833, 2021). A site's number counts its element's sites in the structure's order.", "The gradients are those of the magnetic state, whose order, uneven filling of the orbitals or slight distortion can give a site a gradient or an asymmetry that the structure's symmetry forbids. Where it makes a site's atoms differ, the largest is given. An NQR line leaves out the hyperfine field of that order, which would split it.", "The remaining notes are on the crystal's structure and ground state.", "In our tests on oxides, the gap in r²SCAN with a U missed measured ones by 0.5 eV on average, and was about as often too wide as too narrow.", "r²SCAN+U can choose the wrong magnetic order, or give one to a crystal that really has none."], "caution": "Some of these results are doubtful; see the notes after them.", "structure": {"cell": {"a": 7.905, "c": 16.714}, "sites": [["Ba", "18e", 0.418, 0, 0.25], ["Fe", "6a", 0, 0, 0.25], ["O", "6b", 0, 0, 0], ["O", "18e", 0.7637, 0, 0.25]], "relaxed_in": "r²SCAN+U (U = 2.5 eV on Fe)", "starting_structure": "a guess, made by putting other elements into another crystal's structure, and relaxing or resizing it with learned potentials"}, "values": {"sites": {"Ba": {"Vzz_1e21_V_per_m2": -10.0, "asymmetry": 0.98, "isotope": "137Ba", "quadrupole_coupling_size_MHz": 57.3, "highest_NQR_line_MHz": 32.9}, "Fe": {"Vzz_1e21_V_per_m2": 7.3, "asymmetry": 0.0}, "O1": {"Vzz_1e21_V_per_m2": 1.18, "asymmetry": 0.0, "Vzz_axis": "along c", "isotope": "17O", "quadrupole_coupling_size_MHz": 0.729, "highest_NQR_line_MHz": 0.219}, "O2": {"Vzz_1e21_V_per_m2": -1.92, "asymmetry": 1.0, "isotope": "17O", "quadrupole_coupling_size_MHz": 1.19, "highest_NQR_line_MHz": 0.314}}}, "ground_state": {"method": "r²SCAN+U", "program": "dft", "energy_above_hull_meV_per_atom": 0, "magnetic_order": "antiferromagnetic"}, "notes_on_the_results": {"notes": ["By Löwdin's projections, O1's p orbital along the axis of Vzz holds 1.66 electrons, and the two across it 1.67 each on average; O2's p orbital along the axis of Vzz holds 1.70 electrons, and the two across it 1.67 each on average. These counts move charge from anions to cations, so they compare only between sites with like neighbours, and to about 0.03 electron. In our tests an imbalance of under 0.2 electron followed the gradient poorly.", "Where the asymmetry is near 1, Vzz's sign and axis say little.", "The remaining notes are on the crystal's structure and ground state.", "The electrons with a U may settle in several states, and this is the lowest that a search found in this cell."]}, "run_times": {"this_property": ["r²SCAN+U single point with electric field gradients (32 atoms, 108 k-points, spin-polarised): 30 s on 16 vCPUs (AMD EPYC).", "r²SCAN+U single point (32 atoms, 108 k-points, spin-polarised): 42 s on 16 vCPUs (AMD EPYC).", "Together these used 19 vCPU-minutes."]}}